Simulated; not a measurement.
{"formula": "NbC", "space_group": "Fm-3m", "property": "a first look at the phonon spectrum and its stability", "method": {"name": "harmonic phonons in a learned potential, starting from the crystal as relaxed in r²SCAN", "program": "the learned potential PET-OMat", "settings": {"potential": "PET-OMat"}, "run_in": "PET-OMat", "by_quantity": ["standard entropy: PET-OMat, harmonic, on a structure that the potential relaxed and DFT didn't, at 298 K", "heat capacity: PET-OMat, harmonic, at constant volume, on a structure that the potential relaxed and DFT didn't, at 298 K", "highest phonon at Γ without LO–TO splitting: PET-OMat, harmonic, on a structure that the potential relaxed and DFT didn't"], "in_general": "The potential, and not DFT, relaxes the crystal. Force constants come from moving each atom in a supercell. A potential has no electric fields or spins, so the LO–TO splitting is missing. In PET-MAD, 14 of 217 non-magnetic crystals known at room temperature have imaginary modes, and nine in ten of the stable ones' entropies lie within 8% of measured ones (CRC Handbook; Robie and Hemingway, 1995). The potential gives the forces, and no DFT is run. Our own scripts relax the crystal, and find the force constants and frequencies at the calculated wavevectors. phonopy interpolates, and the scripts sum over its modes."}, "notes": ["Dispersion: every mode's frequency in cm⁻¹ along three lines from Γ, in the reciprocal axes of the conventional cell, up to the wave that doubles the primitive cell. A point with * is interpolated."], "structure": {"cell": {"a": 4.482}, "sites": [["Nb", "4a", 0, 0, 0], ["C", "4b", 0.5, 0.5, 0.5]], "relaxed_in": "r²SCAN", "starting_structure": "a measured one from the Crystallography Open Database"}, "values": {"has_no_imaginary_phonon_by_a_learned_potential": true, "lowest_optical_phonon_at_Γ_(negative_if_imaginary)_by_a_learned_potential_in_cm⁻¹": 477, "highest_phonon_at_Γ_without_the_LO_shift_by_a_learned_potential_in_cm⁻¹": 477, "lowest_phonon_among_the_waves_that_double_the_cell_(negative_if_imaginary)_by_a_learned_potential_in_cm⁻¹": 87, "most_imaginary_phonon_(negative_or_0_if_there_is_none)_by_a_learned_potential_in_cm⁻¹": 0, "top_of_the_phonon_spectrum_by_a_learned_potential_in_cm⁻¹": 618, "mean_phonon_frequency_by_a_learned_potential_in_cm⁻¹": 342, "ratio_of_the_lowest_phonon_gap's_upper_edge_to_its_lower_(1_if_there_is_no_gap)_by_a_learned_potential": 2.27, "zero-point_energy_by_a_learned_potential_in_meV_per_atom": 63.5, "vibrational_entropy_at_298_K_by_a_learned_potential_in_J/(K·mol_of_atoms)": 20.7, "harmonic_heat_capacity_at_298_K_by_a_learned_potential_in_J/(K·mol_of_atoms)": 19.3}, "notes_on_the_results": {"notes": ["Harmonic phonons in the learned potential PET-OMat, which learned PBE, from moving each atom in a supercell at least 15 Å across. The potential itself relaxed the crystal, to 11.43 Å³ per atom, and every value here is for that structure, which DFT didn't relax.", "Stability: no mode is imaginary at the wavevectors that were calculated, and the interpolation finds none between them, though it can miss a weak instability to a uniform strain.", "At Γ the optical modes are at 477 (×3) cm⁻¹. The whole spectrum's top is 618 cm⁻¹.", "On the zone's boundary, where a wave doubles the cell, the lowest mode at each point is 87 cm⁻¹ at L and 181 cm⁻¹ at X. The softest has 100% of its kinetic energy on Nb, and moves the atoms mostly across the wavevector. Nb moves furthest.", "Branches, with each element's share of their kinetic energy: 3 from 0 to 208 cm⁻¹ (98% Nb); 3 from 471 to 618 cm⁻¹ (98% C). The gap between them is 263 cm⁻¹ wide, and the frequency of its upper edge is 2.27 times that of its lower edge.", "The mean frequency is 342 cm⁻¹. By element it is 158 for Nb and 525 for C. At 298 K the root-mean-square displacement along one axis is 0.065 Å for Nb and 0.063 Å for C.", "The zero-point energy is 63.5 meV per atom, and the vibrational free energy, with it, is 34 meV per atom at 298 K, −57 at 600 K and −232 at 1000 K. At 298 K the entropy is 20.7 and the heat capacity at constant volume 19.3 J/(K·mol of atoms), which is 77% of 3R. These leave out anharmonicity, thermal expansion and any part of the electrons or spins.", "Along (ζ, 0, 0), ζ = 0: 0 (×3), 477 (×3); ζ = 1/4*: 70 (×2), 127, 477 (×2), 518; ζ = 1/2: 133 (×2), 157, 479 (×2), 556; ζ = 3/4*: 172 (×2), 182, 492 (×2), 556; ζ = 1: 181 (×2), 208, 501 (×2), 531.", "Along (ζ, ζ, 0), ζ = 0: as above; ζ = 1/4: 98, 99, 165, 473, 504, 533; ζ = 1/2: 98, 157, 175, 482, 551, 585; ζ = 3/4: 154, 170, 202, 515, 534, 542; ζ = 1: 181 (×2), 208, 501 (×2), 531.", "Along (ζ, ζ, ζ), ζ = 0: as above; ζ = 1/8*: 70 (×2), 114, 485 (×2), 501; ζ = 1/4*: 108 (×2), 193, 506 (×2), 540; ζ = 3/8*: 101 (×2), 183, 541 (×2), 589; ζ = 1/2: 87 (×2), 146, 561 (×2), 618."]}, "run_times": {"this_calculation": ["The learned potential PET-OMat, relaxation, and finite-displacement phonons in a supercell (256 atoms, 12 displacements): 20 s on 4 vCPUs (AMD EPYC).", "phonopy, phonon spectrum and thermal properties from given force constants (2 atoms): 2 s on 4 vCPUs (AMD EPYC).", "phonopy, phonon dispersion from given force constants (2 atoms): 2 s on 4 vCPUs (AMD EPYC).", "Together these used 96 vCPU-seconds."]}}